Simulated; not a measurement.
{"title": "Later ligand exchange, on hydroxylated α-Al₂O₃(0001), with 15.3 bridging OH per nm²: first ZnEt₂ binds at O–H and loses Et as C₂H₆; and in this step the grafted group loses Et as C₂H₆ to another O–H", "sort": "later ligand exchange", "process": "Steps of this sort occur in a precursor's half-cycle of atomic layer deposition. These molecules and this surface are one of many combinations that were calculated for comparison, and need not be a working process.", "equation": "O–H* + O–ZnEt* → (O)₂Zn* + C₂H₆", "notation": "A star marks what is bound to the surface. The atoms before a grafted atom count the surface's hydrogens that its ligands have taken, and it may be bonded to more. Et is ethyl.", "surface": "hydroxylated α-Al₂O₃(0001), with 15.3 bridging OH per nm², carrying the product of O–H* + ZnEt₂ → O–ZnEt* + C₂H₆. Its Zn atom is bonded to one O and two OH of the face's own", "molecules": ["ZnEt₂, diethylzinc (DEZ)", "C₂H₆, ethane"], "series": [{"series": "on several surfaces: first ZnEt₂ binds at X–H and loses Et as C₂H₆; and in this step the grafted group loses Et as C₂H₆ to another X–H", "what_changes": "the surface", "here": "hydroxylated α-Al₂O₃(0001), with 15.3 bridging OH per nm²"}, {"series": "on hydroxylated α-Al₂O₃(0001), with 15.3 bridging OH per nm²: ZnEt₂ loses one Et after another, the first as it arrives from the gas", "what_changes": "the number of ligands already lost", "here": 1}], "method": {"slab": "The slab was cut from the bulk crystal, with 4 Al–O₃–Al layers, of which the lowest is held. Each outer Al was replaced by three H. Its back is bare and relaxed. The cell has r²SCAN+rVV10's own lattice constants. For this record DFT relaxed all but the 35 held atoms of the slab's 161 (Al₄₉ZnC₂H₂₅O₈₄), in a periodic cell of 12.58 by 12.58 Å at 120° (1.37 nm²) that is 25 Å high.", "dft": "Plane-wave PAW DFT in our DFT code, with a cutoff of 540 eV (around which the plane waves fade out), the Γ point alone, Gaussian smearing of 0.01 eV and a dipole correction. Each gas is one molecule in a box, at the same cutoff. Structures were converged on r²SCAN+rVV10's own forces, to 0.03 eV/Å unless a doubt says otherwise, by our optimiser, in which a learned potential only chooses the next point. Each energy is then a single point with a search for lower electronic states, magnetic ones included. The values in HSE06-D3(BJ), rev-vdW-DF2, RPBE and ωB97M-V are such single points on r²SCAN+rVV10's structures, and not those methods' own minima or saddles. RPBE has no dispersion term, so can put a state that dispersion binds, as it does a large adsorbed molecule, far too high.", "search": "Paths were searched with the potential PET-MAD (PET-MAD-S 1.6, learned from r²SCAN without spin), with D3(BJ) added. From 10 choices of reacting atoms it relaxed 213 poses with the bonds half made, tried to climb from 32 of them to saddles, and drove the bonds from 20 other starts, and found 51 paths, repeats included. The choices were of these sorts: at an OH bonded to two Al and one Zn, with that group's own hydrogen; at an OH bonded to two Al, with that group's own hydrogen; at an OH bonded to two Al and one Zn, with the proton of a neighbour, an OH bonded to two Al; at an OH bonded to two Al, with the proton of a neighbour, an OH bonded to two Al; at an OH bonded to two Al and one Zn, with the proton of a neighbour, an OH bonded to two Al and one Zn. A second learned potential made 172 further searches for saddles. 7 of the lowest paths were then tried in DFT. The record gives one that runs downhill from the gas if there is one, and otherwise the lowest, preferring those without side reactions. Each saddle has a negative curvature in DFT, and was followed down on both sides. A lower path, or another reaction altogether, may exist.", "zero_point_terms": "They are harmonic, from the vibrations of 17 atoms at and around the reacting bonds, with all the others held. Each is for r²SCAN+rVV10's own states, and needn't suit a method whose value is between others.", "warnings": "The optimiser's points go through the program's interface for dynamics, which can warn of a trajectory's energy whenever the search jumps to an unrelated structure. A real change of electronic state at a given structure shows against its single point, and is then listed as a doubt."}, "known_errors": ["This sort of step missed our check against measurements. Against 4 measured apparent activation energies, of silanes with silica's OH and of water with Al–CH₃, with zero-point terms added, r²SCAN+rVV10 was off by 0.27 eV on average (31% of their mean size), and too low in 2. On the same structures the error was 0.26 eV (30%) in HSE06-D3(BJ), 0.28 eV (33%) in rev-vdW-DF2, 0.48 eV (56%) in RPBE. Of 5 differences over 0.3 eV between those cases, r²SCAN+rVV10 had the right sign in 3, and was off by 0.45 eV (55%) on average. One reference was measured in supercritical CO₂, and one is our slope through two measured rates. No barrier of a metal precursor, or on a nitride, was checked. As a rough test of energies, one molecule's ligand exchanges in r²SCAN+rVV10 released this share of a whole cycle's measured heat, which includes the film's condensation: 72% for Al₂O₃.", "In 97 random steps of this kind, searched with one potential, a second search with twice the tries found a path more than 0.1 eV lower, or one with no barrier, in 16, where barriers averaged 0.9 eV. Three slower ones hadn't ended, and neither search can find a mechanism that wasn't among its routes.", "On our structures, mostly of non-metals, VASP's single points repeated 133 of r²SCAN+rVV10's barriers to 0.008 eV on average (1% of their mean size), and 159 reaction energies to 0.012 eV (1%). A finer k-mesh moved such values by under 0.01 eV on average (under 1%), and by 0.17 eV at most.", "Energies are electronic ones, extrapolated to no smearing, with no zero-point, thermal or entropy terms and no spin–orbit coupling. They hold for this slab and coverage, and the slab's size wasn't varied for this case."], "reacting_bonds": {"site_and_mechanism": "at an OH bonded to two Al, with that group's own hydrogen", "bonds_to_form": ["H148–C156", "Zn154–O133"], "bonds_to_break": ["O133–H148", "Zn154–C156"]}, "outcome": "One saddle was found on the path.", "values": [{"quantity": "barrier", "definition": "The energy of the saddle less that of the surface before the step. The path itself starts 0.18 eV above the latter, and no barrier between those two was calculated.", "eV": {"r²SCAN+rVV10": 1.36, "HSE06-D3(BJ)": 1.38, "rev-vdW-DF2": 1.49, "RPBE": 1.7, "ωB97M-V": 1.5}, "agreement": "The slab's 4 methods with dispersion span 0.14 eV, or 10% of r²SCAN+rVV10's value.", "zero_point_term_to_add_eV": {"r²SCAN+rVV10": -0.15}}, {"quantity": "reverse barrier", "definition": "The energy of the saddle less that of the path's end.", "eV": {"r²SCAN+rVV10": 1.27, "HSE06-D3(BJ)": 1.28, "rev-vdW-DF2": 1.23, "RPBE": 1.32, "ωB97M-V": 1.39}, "agreement": "The slab's 4 methods with dispersion span 0.16 eV, or 13% of r²SCAN+rVV10's value.", "zero_point_term_to_add_eV": {"r²SCAN+rVV10": -0.15}}, {"quantity": "reaction energy", "definition": "The energy of the products apart less that of the surface before the step. It's negative where the step releases energy. The surface after was relaxed from this path's end, and may not be in its lowest form.", "eV": {"r²SCAN+rVV10": 0.38, "HSE06-D3(BJ)": 0.39, "rev-vdW-DF2": 0.47, "RPBE": 0.23, "ωB97M-V": 0.4}, "agreement": "The slab's 4 methods with dispersion agree on the sign, and span 0.09 eV, or 24% of r²SCAN+rVV10's value. RPBE, without dispersion, has the same sign as r²SCAN+rVV10.", "zero_point_term_to_add_eV": {"r²SCAN+rVV10": -0.04}}, {"quantity": "reaction energy before anything leaves", "definition": "The energy of the path's end less that of the surface before the step.", "eV": {"r²SCAN+rVV10": 0.1, "HSE06-D3(BJ)": 0.1, "rev-vdW-DF2": 0.26, "RPBE": 0.38, "ωB97M-V": 0.11}, "agreement": "The slab's 4 methods with dispersion agree on the sign, and span 0.16 eV. RPBE, without dispersion, has the same sign as r²SCAN+rVV10.", "zero_point_term_to_add_eV": {"r²SCAN+rVV10": 0.0}}, {"quantity": "desorption energy of what leaves", "definition": "The energy of the products apart less that of the path's end. It includes the surface's relaxation afterwards, and no barrier to it was searched for.", "eV": {"r²SCAN+rVV10": 0.28, "HSE06-D3(BJ)": 0.29, "rev-vdW-DF2": 0.21, "RPBE": -0.15, "ωB97M-V": 0.29}, "agreement": "The slab's 4 methods with dispersion agree on the sign, and span 0.08 eV, or 29% of r²SCAN+rVV10's value. RPBE, without dispersion, has the opposite sign to r²SCAN+rVV10.", "zero_point_term_to_add_eV": {"r²SCAN+rVV10": -0.03}}], "rate_constants": {"about": "log₁₀ of rates in s⁻¹ over one saddle at one site, by harmonic transition-state theory. Each takes its method's energies, and r²SCAN+rVV10's quantum vibrations of the atoms that the zero-point terms cover, with those under 50 cm⁻¹ raised to that. The spread is that of the methods with dispersion. It isn't the whole error, since tunnelling, other paths, anharmonic motion and the other atoms' entropy are left out. None is given where a barrier is too low for the theory, or from a molecule that the method binds by under 3kT. They haven't been checked against measurements, and aren't rates of growth or etching.", "tables": [{"of": "From the surface before the step over the saddle.", "rates": [{"celsius": 100, "log10_per_second": {"r²SCAN+rVV10": -4.0, "HSE06-D3(BJ)": -4.2, "rev-vdW-DF2": -5.7, "RPBE": -8.5, "ωB97M-V": -5.9}, "spread_in_decades": 1.9}, {"celsius": 200, "log10_per_second": {"r²SCAN+rVV10": -0.5, "HSE06-D3(BJ)": -0.7, "rev-vdW-DF2": -1.8, "RPBE": -4.1, "ωB97M-V": -2.0}, "spread_in_decades": 1.5}, {"celsius": 300, "log10_per_second": {"r²SCAN+rVV10": 1.8, "HSE06-D3(BJ)": 1.7, "rev-vdW-DF2": 0.7, "RPBE": -1.1, "ωB97M-V": 0.6}, "spread_in_decades": 1.2}, {"celsius": 400, "log10_per_second": {"r²SCAN+rVV10": 3.5, "HSE06-D3(BJ)": 3.3, "rev-vdW-DF2": 2.5, "RPBE": 1.0, "ωB97M-V": 2.4}, "spread_in_decades": 1.1}]}, {"of": "Backwards from the path's end over the saddle. The molecule can desorb instead, so this doesn't rank gases by how readily they react.", "rates": [{"celsius": 100, "log10_per_second": {"r²SCAN+rVV10": -3.4, "HSE06-D3(BJ)": -3.6, "rev-vdW-DF2": -2.9, "RPBE": null, "ωB97M-V": -5.1}, "spread_in_decades": 2.2}, {"celsius": 200, "log10_per_second": {"r²SCAN+rVV10": -0.2, "HSE06-D3(BJ)": -0.4, "rev-vdW-DF2": 0.2, "RPBE": null, "ωB97M-V": -1.5}, "spread_in_decades": 1.7}, {"celsius": 300, "log10_per_second": {"r²SCAN+rVV10": 1.9, "HSE06-D3(BJ)": 1.8, "rev-vdW-DF2": 2.2, "RPBE": null, "ωB97M-V": 0.8}, "spread_in_decades": 1.4}, {"celsius": 400, "log10_per_second": {"r²SCAN+rVV10": 3.4, "HSE06-D3(BJ)": 3.3, "rev-vdW-DF2": 3.7, "RPBE": null, "ωB97M-V": 2.4}, "spread_in_decades": 1.3}]}]}, "notes": ["A separate search over sites and conformers found no product of this equation alone that lies more than 0.05 eV below this path's."], "states": {"about": "All of these are r²SCAN+rVV10's, unless a key names another method. An atom's number is its place in the cell, and a bonded neighbour is any atom within about 1.3 times the sum of the covalent radii, which at a saddle can be a mere contact. Energies count from the surface before the step, with any arriving gas far away. An imaginary wavenumber is from DFT's curvature along a direction that the optimiser's model gave, so its size is a lower limit. Stiff vibrations are the harmonic ones above 1300 cm⁻¹, of the atoms around the reacting bonds alone. A slab's gap and edges are those of the whole thin slab at its k-points, surface states and underside included, so they aren't the material's own. Where a molecule has no bound empty level, its LUMO is a state of its box. The dipole is the whole cell's, and is positive where its positive end is on top.", "in_order": [{"state": "the surface before the step", "is": "a minimum", "energy_eV": 0.0, "lengths_Å": {"H148–C156": 4.45, "Zn154–O133": 3.4, "O133–H148": 0.98, "Zn154–C156": 1.93}, "bonded_neighbours_Å": {"O133": "H148 0.98, Al107 1.81, Al105 1.92", "H148": "O133 0.98", "Zn154": "O114 1.85, O121 2.21, O128 2.28, C156 1.93", "C156": "H160 1.09, H161 1.09, C155 1.53, Zn154 1.93"}, "bader_charges_e": {"O133": -1.51, "H148": 0.63, "Zn154": 1.05, "C156": -0.27}, "gap_eV": {"r²SCAN+rVV10": 4.71, "HSE06-D3(BJ)": 5.27}, "band_edges_from_the_vacuum_eV": {"r²SCAN+rVV10": {"highest_filled": -5.57, "lowest_empty": -0.86}, "HSE06-D3(BJ)": {"highest_filled": -6.17, "lowest_empty": -0.9}}, "dipole_e_Å": 0.49}, {"state": "the path's start", "is": "a minimum", "energy_eV": 0.18, "lengths_Å": {"H148–C156": 3.18, "Zn154–O133": 2.18, "O133–H148": 0.96, "Zn154–C156": 1.96}, "other_bonds_since_the_reactants": "O122–Zn154 formed, and O121–Zn154 and O128–Zn154 parted"}, {"state": "the saddle", "is": "a saddle", "energy_eV": 1.36, "lengths_Å": {"H148–C156": 1.45, "Zn154–O133": 2.0, "O133–H148": 1.23, "Zn154–C156": 2.19}, "angles_deg": {"O133–H148–C156": 165, "Zn154–C156–H148": 54, "H148–O133–Zn154": 62, "C156–Zn154–O133": 79}, "imaginary_wavenumber_per_cm": 1311, "bonded_neighbours_Å": {"O133": "H148 1.23, Al107 1.80, Al105 1.88, Zn154 2.00", "H148": "O133 1.23, Zn154 1.79", "Zn154": "H148 1.79, O114 1.81, O122 1.96, O133 2.00, C156 2.19", "C156": "H160 1.10, H161 1.10, C155 1.53, Zn154 2.19"}, "bader_charges_e": {"O133": -1.52, "H148": 0.45, "Zn154": 1.27, "C156": -0.36}, "gap_eV": {"r²SCAN+rVV10": 4.36, "HSE06-D3(BJ)": 5.05}, "dipole_e_Å": 0.79, "other_bonds_since_the_reactants": "O122–Zn154 formed, and O121–Zn154 and O128–Zn154 parted"}, {"state": "the path's end", "is": "a minimum", "energy_eV": 0.1, "lengths_Å": {"H148–C156": 1.1, "Zn154–O133": 1.81, "O133–H148": 2.74, "Zn154–C156": 3.04}, "bonded_neighbours_Å": {"O133": "Al107 1.79, Al105 1.87, Zn154 1.81", "H148": "C156 1.10", "Zn154": "O114 1.79, O133 1.81, O122 1.93", "C156": "H160 1.09, H161 1.10, H148 1.10, C155 1.52"}, "bader_charges_e": {"O133": -1.55, "H148": -0.02, "Zn154": 1.28, "C156": 0.03}, "gap_eV": {"r²SCAN+rVV10": 4.63, "HSE06-D3(BJ)": 5.38}, "dipole_e_Å": 0.87, "other_bonds_since_the_reactants": "O122–Zn154 formed, and O121–Zn154 and O128–Zn154 parted"}, {"state": "the surface after the step", "is": "a minimum", "lengths_Å": {"Zn154–O133": 1.81}, "stiff_vibrations_per_cm": [3677, 3864], "bonded_neighbours_Å": {"O133": "Al107 1.80, Al105 1.87, Zn154 1.81", "Zn154": "O114 1.79, O133 1.81, O122 1.93"}, "bader_charges_e": {"O133": -1.54, "Zn154": 1.28}, "gap_eV": {"r²SCAN+rVV10": 4.53, "HSE06-D3(BJ)": 5.38}, "band_edges_from_the_vacuum_eV": {"r²SCAN+rVV10": {"highest_filled": -5.33, "lowest_empty": -0.8}, "HSE06-D3(BJ)": {"highest_filled": -6.15, "lowest_empty": -0.76}}, "dipole_e_Å": 0.78, "other_bonds_since_the_reactants": "O122–Zn154 formed, and O121–Zn154 and O128–Zn154 parted"}, {"state": "the leaving gas", "is": "a molecule of C₂H₆", "lengths_Å": {"H148–C156": 1.09}, "bonded_neighbours_Å": {"H148": "C156 1.09", "C156": "H148 1.09, H160 1.09, H161 1.09, C155 1.52"}, "bader_charges_e": {"H148": -0.02, "C156": 0.06}, "homo_lumo_gap_eV": {"r²SCAN+rVV10": 8.37, "HSE06-D3(BJ)": 8.77}}]}, "structures": {"about": "Positions in Å of the reacting groups and the atoms that hold them, with the vacuum along +z. The slab is periodic in its plane, so two bonded atoms may be printed a cell apart. The minima and saddles are r²SCAN+rVV10's.", "the path's start": "Al105 -2.72 6.75 11.38; Al107 -0.89 4.65 11.70; O114 1.57 6.64 12.58; O122 -0.29 8.96 12.67; O133 -1.35 6.14 12.70; H148 -1.91 5.77 13.39; Zn154 0.25 7.19 13.74; C155 -1.78 7.93 15.76; C156 -0.34 7.44 15.59; H157 -2.08 8.07 16.80; H158 -1.95 8.89 15.26; H159 -2.51 7.21 15.34; H160 -0.21 6.51 16.16; H161 0.33 8.15 16.08", "the saddle": "Al105 -2.71 6.72 11.42; Al107 -0.93 4.67 11.73; O114 1.66 6.63 12.63; O122 -0.33 9.01 12.73; O133 -1.41 6.15 12.64; H148 -1.33 6.31 13.87; Zn154 0.12 7.22 13.37; C155 -2.08 7.60 15.75; C156 -0.95 6.71 15.21; H157 -2.10 7.65 16.84; H158 -2.00 8.63 15.38; H159 -3.07 7.23 15.44; H160 -1.03 5.69 15.61; H161 0.00 7.06 15.63", "the path's end": "Al105 -2.71 6.71 11.42; Al107 -0.96 4.68 11.75; O114 1.71 6.62 12.66; O122 -0.33 9.02 12.69; O133 -1.47 6.12 12.69; H148 -1.08 7.12 15.21; Zn154 0.01 7.13 12.95; C155 -1.56 9.11 15.95; C156 -0.63 7.91 15.81; H157 -1.11 9.89 16.57; H158 -1.81 9.56 14.99; H159 -2.50 8.82 16.42; H160 -0.40 7.47 16.78; H161 0.33 8.19 15.36"}, "run_times": ["search for the lowest product with the learned potential PET-MAD and D3(BJ), 2 runs (161 to 169 atoms): 474 to 670 s each on 16 vCPUs (AMD EPYC).", "first guesses at the step's saddles with the learned potential PET-MAD and D3(BJ), 2 runs (161 to 169 atoms): 406 to 865 s each on 16 vCPUs (AMD EPYC).", "relaxations with a learned potential, and not DFT, 2 runs (153 to 161 atoms): 17 to 47 s each on one shared H100.", "checks of the proposed structures with the learned potential PET-MAD and D3(BJ), 3 runs (161 to 169 atoms): 46 to 124 s each on 8 vCPUs (AMD EPYC, Intel Xeon).", "r²SCAN+rVV10 relaxation in our DFT code, with the learned potential PET-MAD choosing the steps, 9 runs (153 to 161 atoms): 34 to 170 s each on 16 vCPUs (AMD EPYC, Intel Xeon).", "r²SCAN+rVV10 single point in our DFT code, with a search for lower electronic states, 13 runs (153 to 161 atoms): 48 to 285 s each on 16 vCPUs (AMD EPYC, Intel Xeon, Intel Xeon 6975P-C).", "r²SCAN+rVV10 relaxation of a molecule in our DFT code, with the learned potential PET-MAD choosing the steps, 3 runs (8 to 15 atoms): 30 to 36 s each on 8 vCPUs (AMD EPYC, Intel Xeon).", "r²SCAN+rVV10 single point of a molecule in our DFT code, with a search for lower electronic states, 3 runs (8 to 15 atoms): 28 to 37 s each on 8 vCPUs (AMD EPYC, Intel Xeon).", "search for the step's paths with the learned potential PET-MAD and D3(BJ) (161 atoms): 6,710 s on 16 vCPUs (AMD EPYC).", "searches for saddles and their ends with a learned potential, and not DFT, 3 runs (161 atoms): 32 to 190 s each on one shared H100.", "turning groups about their bonds, with no energies: 2 s on 4 vCPUs (AMD EPYC).", "r²SCAN+rVV10 search for saddles and their ends in our DFT code, with the learned potential PET-MAD choosing the steps (161 atoms): 2,297 s on 16 vCPUs (Intel Xeon).", "rev-vdW-DF2 single point of a molecule in our DFT code, with a search for lower electronic states (8 atoms): 19 s on 8 vCPUs (AMD EPYC 9755).", "RPBE single point of a molecule in our DFT code, with a search for lower electronic states (8 atoms): 9 s on 8 vCPUs (AMD EPYC).", "HSE06-D3(BJ) single point of a molecule in our DFT code, with a search for lower electronic states (8 atoms): 19 s on 8 vCPUs (AMD EPYC).", "ωB97M-V single point of a molecule in our DFT code, with a search for lower electronic states (8 atoms): 84 s on 8 vCPUs (AMD EPYC 9755).", "rev-vdW-DF2 single point in our DFT code, with a search for lower electronic states (161 atoms): 68 s on 16 vCPUs (AMD EPYC).", "RPBE single point in our DFT code, with a search for lower electronic states (161 atoms): 33 s on 16 vCPUs (AMD EPYC).", "HSE06-D3(BJ) single point in our DFT code, with a search for lower electronic states (161 atoms): 16 s on one H100.", "ωB97M-V single point in our DFT code, with a search for lower electronic states (161 atoms): 24 s on one H100.", "rev-vdW-DF2 single points on 3 structures in our DFT code, with a search for lower electronic states (161 atoms): 250 s on 16 vCPUs (Intel Xeon).", "RPBE single points on 3 structures in our DFT code, with a search for lower electronic states (161 atoms): 151 s on 16 vCPUs (AMD EPYC).", "HSE06-D3(BJ) single points on 3 structures in our DFT code, with a search for lower electronic states (161 atoms): 41 s on one H100.", "ωB97M-V single points on 3 structures in our DFT code, with a search for lower electronic states (161 atoms): 74 s on one H100.", "r²SCAN+rVV10 force constants by finite differences in our DFT code, 4 runs (153 to 161 atoms): 1,037 to 1,380 s each on 16 vCPUs (AMD EPYC, Intel Xeon, Intel Xeon Platinum 8259CL).", "r²SCAN+rVV10 force constants by finite differences in our DFT code (8 atoms): 160 s on 8 vCPUs (AMD EPYC 9755)."]}